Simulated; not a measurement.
{"series": "recombinative desorption, as the reaction changes (crystal: Si; face: (001)-2×1; cover of the other sites: none; site: the two atoms of one dimer; a guest atom: with one Ge atom in the nearest like top site that isn't bonded to the site)", "what_changes": "the reaction", "about": "These values are gathered from the members' own records, and the series may have further members that aren't given here. A pair of members is compared in the methods that have both. The methods disagree on it if two put it in opposite orders, each by more than any stated margin, and it's otherwise too close to tell if one is within that margin. Signs are counted likewise. A percentage is null where the mean size is within the margin. Agreement between methods doesn't show that they're right.", "quantities": [{"quantity": "the largest rise on the whole way from the reactants to the products, any desorption included, in eV", "methods_and_checks": ["Plane-wave PAW DFT on slabs in the DFT code, with no zero-point terms. A learned potential proposed the structures, r²SCAN+rVV10 converged them, and any other method is a single point on those. This sort of step missed our check against measurements. Against 6 measured barriers to the desorption of H₂ from Si, Ge and diamond, and of HCl and HBr from Ge, with zero-point terms added and the lowest of our mechanisms for each, r²SCAN+rVV10 was off by 0.33 eV on average (15% of their mean size), and too high in 4. On the same structures the error was 0.34 eV (15%) in HSE06-D3(BJ), 0.43 eV (19%) in rev-vdW-DF2, 0.49 eV (21%) in RPBE. Of 8 differences over 0.3 eV between those cases, r²SCAN+rVV10 had the right sign in 8, and was off by 0.63 eV (39%) on average. Most of the references rest on desorption peaks with an assumed prefactor, and are uncertain by about 15%. The largest misses, on diamond, are each for one mechanism. RPBE has no dispersion term, so can put a state that dispersion binds, as it does a large adsorbed molecule, far too high. The methods' agreement is therefore also counted without it."], "members": [{"member": "Cl* + H* → HCl(g), at the two atoms of one dimer (Si–Cl and Si–H)", "note": "No saddle was found. Its own record lists a doubt.", "r²SCAN+rVV10": 2.9, "HSE06-D3(BJ)": 2.83, "rev-vdW-DF2": 2.64, "RPBE": 2.29}, {"member": "H* + H* → H₂(g), at the two atoms of one dimer (Si–H and Si–H)", "r²SCAN+rVV10": 2.46, "HSE06-D3(BJ)": 2.43, "rev-vdW-DF2": 2.31, "RPBE": 2.31}], "agreement": {"margin": 0.03, "all methods but RPBE": {"on_each_member's_sign": {"agree": 2, "disagree": 0}, "on_each_pair's_order": {"agree": 1, "disagree": 0}}, "all methods": {"on_each_member's_sign": {"agree": 2, "disagree": 0}, "on_each_pair's_order": {"agree": 0, "disagree": 0, "too_close_to_tell": 1}}, "HSE06-D3(BJ) against r²SCAN+rVV10": {"on_each_member's_sign": {"agree": 2, "disagree": 0}, "on_each_pair's_order": {"agree": 1, "disagree": 0}, "mean_difference": -0.05, "mean_absolute_difference_as_percent_of_the_mean_size": 1.9, "mean_absolute_difference_in_changes_between_members_as_percent_of_their_mean_size": 9.1}, "rev-vdW-DF2 against r²SCAN+rVV10": {"on_each_member's_sign": {"agree": 2, "disagree": 0}, "on_each_pair's_order": {"agree": 1, "disagree": 0}, "mean_difference": -0.205, "mean_absolute_difference_as_percent_of_the_mean_size": 7.6, "mean_absolute_difference_in_changes_between_members_as_percent_of_their_mean_size": 25.0}, "RPBE against r²SCAN+rVV10": {"on_each_member's_sign": {"agree": 2, "disagree": 0}, "on_each_pair's_order": {"agree": 0, "disagree": 0, "too_close_to_tell": 1}, "mean_difference": -0.38, "mean_absolute_difference_as_percent_of_the_mean_size": 14.2, "mean_absolute_difference_in_changes_between_members_as_percent_of_their_mean_size": 104.5}}}, {"quantity": "the reaction energy, in eV", "methods_and_checks": ["Plane-wave PAW DFT on slabs in the DFT code, with no zero-point terms. A learned potential proposed the structures, r²SCAN+rVV10 converged them, and any other method is a single point on those. This sort of step missed our check against measurements. Against 6 measured barriers to the desorption of H₂ from Si, Ge and diamond, and of HCl and HBr from Ge, with zero-point terms added and the lowest of our mechanisms for each, r²SCAN+rVV10 was off by 0.33 eV on average (15% of their mean size), and too high in 4. On the same structures the error was 0.34 eV (15%) in HSE06-D3(BJ), 0.43 eV (19%) in rev-vdW-DF2, 0.49 eV (21%) in RPBE. Of 8 differences over 0.3 eV between those cases, r²SCAN+rVV10 had the right sign in 8, and was off by 0.63 eV (39%) on average. Most of the references rest on desorption peaks with an assumed prefactor, and are uncertain by about 15%. The largest misses, on diamond, are each for one mechanism. RPBE has no dispersion term, so can put a state that dispersion binds, as it does a large adsorbed molecule, far too high. The methods' agreement is therefore also counted without it."], "members": [{"member": "Cl* + H* → HCl(g), at the two atoms of one dimer (Si–Cl and Si–H)", "note": "Its own record lists a doubt.", "r²SCAN+rVV10": 2.9, "HSE06-D3(BJ)": 2.83, "rev-vdW-DF2": 2.64, "RPBE": 2.29}, {"member": "H* + H* → H₂(g), at the two atoms of one dimer (Si–H and Si–H)", "r²SCAN+rVV10": 2.07, "HSE06-D3(BJ)": 2.02, "rev-vdW-DF2": 1.79, "RPBE": 1.65}], "agreement": {"margin": 0.03, "all methods but RPBE": {"on_each_member's_sign": {"agree": 2, "disagree": 0}, "on_each_pair's_order": {"agree": 1, "disagree": 0}}, "all methods": {"on_each_member's_sign": {"agree": 2, "disagree": 0}, "on_each_pair's_order": {"agree": 1, "disagree": 0}}, "HSE06-D3(BJ) against r²SCAN+rVV10": {"on_each_member's_sign": {"agree": 2, "disagree": 0}, "on_each_pair's_order": {"agree": 1, "disagree": 0}, "mean_difference": -0.06, "mean_absolute_difference_as_percent_of_the_mean_size": 2.4, "mean_absolute_difference_in_changes_between_members_as_percent_of_their_mean_size": 2.4}, "rev-vdW-DF2 against r²SCAN+rVV10": {"on_each_member's_sign": {"agree": 2, "disagree": 0}, "on_each_pair's_order": {"agree": 1, "disagree": 0}, "mean_difference": -0.27, "mean_absolute_difference_as_percent_of_the_mean_size": 10.9, "mean_absolute_difference_in_changes_between_members_as_percent_of_their_mean_size": 2.4}, "RPBE against r²SCAN+rVV10": {"on_each_member's_sign": {"agree": 2, "disagree": 0}, "on_each_pair's_order": {"agree": 1, "disagree": 0}, "mean_difference": -0.515, "mean_absolute_difference_as_percent_of_the_mean_size": 20.7, "mean_absolute_difference_in_changes_between_members_as_percent_of_their_mean_size": 22.9}}}]}